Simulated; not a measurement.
{"formula": "K2FeBr4", "space_group": "P-1", "property": "orbital make-up of the electronic states", "method": {"name": "r²SCAN+U+rVV10 (U = 2.5 eV on Fe), with Löwdin's projections of the states", "program": "our DFT code", "known_error": "In our tests on eleven compounds of Cr to Ni, VASP's U, which acts on other orbitals than our DFT code's, gave the d states 1 to 9 points more of the valence edge, in one made the lowest empty state another band's, and moved the d states' centre up by up to 0.4 eV and the anion's p down by up to 0.6 in the five where those were compared, while another choice of orbitals often changes a share by 10 to 60% of itself."}, "notes": ["Our DFT code projects the states on free atoms' orbitals, made orthogonal by Löwdin's method, and our own script averages over energy, so counts and shares are approximate.", "A shell's centre is the mean energy of the middle 80% of its filled states, over all its element's atoms, and its marks are the means around their 10% and 90% points. Its count includes its share of the bonds, so a formally empty shell has one too.", "Energies are from the valence-band top, and states are counted down to −12 eV, or −17 for K 3p and Br 4p. A shell may have gaps between its marks, so its centre is a mean and needn't be a level. Weight in a distant band can pull a mark far out, and the centre too.", "The U lowers the filled states of the shell that it acts on and raises the empty ones, so these figures depend on its size.", "The shares of the highest filled and the lowest empty state are means over any states that are degenerate with them. Those within 0.3 eV can differ, since a flatter band nearby can outweigh that state.", "The rest of the states lies in shells that aren't named, such as most elements' outer s, or in no orbital, as between the atoms. Most metals' empty p shells aren't projected on, so their neighbours' counts and shares take in part of that weight.", "These states are calculated without spin–orbit coupling, which would split Br 4p.", "The remaining notes are on the crystal's structure and ground state.", "In our tests on five chlorides and bromides, the gap in r²SCAN with a U was up to 1.5 eV too narrow.", "r²SCAN+U+rVV10 can choose the wrong magnetic order, or give one to a crystal that really has none.", "With a U, an order of the d orbitals can distort a crystal far more than it really does."], "caution": "The crystal's structure or ground state is in some doubt; see the notes after the results.", "structure": {"cell": {"a": 7.269, "b": 7.391, "c": 8.939, "alpha": 89.46, "beta": 71.49, "gamma": 89.14}, "sites": [["K", "2i", 0.2169, 0.2278, 0.446], ["K", "2i", 0.2576, 0.2667, 0.9351], ["Fe", "2i", 0.2319, 0.7489, 0.6971], ["Br", "2i", 0.002, 0.4963, 0.7448], ["Br", "2i", 0.0017, 0.9961, 0.2285], ["Br", "2i", 0.4099, 0.763, 0.4146], ["Br", "2i", 0.4185, 0.7349, 0.8805]], "relaxed_in": "r²SCAN+U+rVV10 (U = 2.5 eV on Fe)", "starting_structure": "a calculated one from the Alexandria database"}, "values": {"filled_shells": {"K 3p": {"electrons_per_atom": 6.0, "centre_eV": -12.67, "lower_mark_eV": -12.7, "upper_mark_eV": -12.6}, "Fe 3d": {"electrons_per_atom": 6.2, "centre_eV": -3.66, "lower_mark_eV": -5.0, "upper_mark_eV": -0.4}, "Br 4p": {"electrons_per_atom": 5.7, "centre_eV": -1.91, "lower_mark_eV": -3.3, "upper_mark_eV": -1.0}}, "shares_within_0.3_eV_of_the_valence_band_top_percent": {"Fe 3d": 70, "Br 4p": 28, "the rest": 1}, "shares_within_0.3_eV_of_the_conduction_band_bottom_percent": {"Fe 3d": 88, "Br 4p": 7, "the rest": 5}, "shares_of_the_highest_filled_state_percent": {"Fe 3d": 68, "Br 4p": 31, "the rest": 1}, "shares_of_the_lowest_empty_state_percent": {"Fe 3d": 90, "Br 4p": 6, "the rest": 4}}, "ground_state": {"method": "r²SCAN+U+rVV10", "program": "our DFT code", "energy_above_hull_meV_per_atom": 29, "magnetic_order": "antiferromagnetic"}, "notes_on_the_results": {"notes": ["The highest energy at which K 3p holds most of the states is −12.51 eV, and the next band begins 7.45 eV above that.", "The remaining notes are on the crystal's structure and ground state.", "The crystal's relaxation began in space group P2_1/m with 14 atoms in the primitive cell, and didn't keep that symmetry.", "The electrons with a U may settle in several states, and this is the lowest that a search found in this cell."]}, "run_times": {"this_property": ["Our DFT code, r²SCAN+U+rVV10 single point with density of states (28 atoms, 3×3×3 k-mesh, 252-point k-mesh for the density of states, spin-polarised): 4.6 min on 16 vCPUs (Intel Xeon)."]}}